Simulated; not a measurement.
{"formula": "SiNF", "space_group": "Pmn2_1", "property": "core-level binding energy in X-ray photoemission", "of": {"line": "Si 2p3/2"}, "method": {"name": "HSE06 without the valence electrons' spin–orbit coupling, with a core electron taken out of one atom in a supercell of 48 atoms, and the valence electrons relaxed (ΔSCF)", "program": "dft", "known_error": "In our tests without moments, this calculation in HSE06 missed 25 measured lines of B to Ti by 0.45 eV on average, mostly on the low side."}, "notes": ["The hole leaves the supercell charged. The DFT code adds 0.90 eV for its periodic images, with the electrons' permittivity of 2.4 to 3.1 that it gives in r²SCAN.", "Counted from the valence band's top, an energy tells as much of that top as of the atom's charge, and a spectrum that is counted from the Fermi level would lie higher.", "The energies are the calculation's own, with no measured line to set their scale. In the supercell, the DFT code's search for a lower state of the electrons was off. Satellites, vibrations and surfaces are left out.", "The remaining notes are on the crystal's structure and ground state.", "The gap in r²SCAN+rVV10 is typically 20 to 30% too narrow, by our tests."], "caution": "The crystal's structure or ground state is in some doubt; see the notes after the results.", "structure": {"cell": {"a": 2.892, "b": 4.823, "c": 4.829}, "sites": [["Si", "2a", 0, 0.1114, 0], ["N", "2a", 0, 0.984, 0.3332], ["F", "2a", 0, 0.4399, 0.0243]], "relaxed_in": "r²SCAN+rVV10", "starting_structure": "a calculated one from the Alexandria database"}, "values": {"binding_energy_from_the_valence_band_top_eV": 99.74, "counted_from": "the valence band's top"}, "ground_state": {"method": "r²SCAN+rVV10", "program": "dft", "energy_above_hull_meV_per_atom": 13, "magnetic_order": "none"}, "notes_on_the_results": {"notes": ["The same calculation in plain r²SCAN gives 102.14 eV. Part of that difference is the core's own, and alike in all of the element's crystals.", "The remaining notes are on the crystal's structure and ground state.", "The crystal lies 13 meV per atom above another structure of this formula, one from our own calculations in space group Pca2_1."]}, "run_times": {"this_property": ["HSE06 single point (6 atoms, 64 k-points): 7 s on 16 vCPUs (AMD EPYC).", "r²SCAN DFPT permittivity and Born charges with their ground state (6 atoms, 128 k-points, further k-points of its own for the field's response): 14 s on 4 vCPUs (AMD EPYC).", "pydefect, image-charge correction: 2 s on 4 vCPUs (AMD EPYC).", "HSE06 ΔSCF core-level binding energy from a ground state and a spin-polarised core-hole run (48 atoms, 2×2×2 k-mesh): 5.5 min on 16 vCPUs (AMD EPYC).", "r²SCAN+rVV10 single point (6 atoms, 64 k-points): 4 s on 4 vCPUs (AMD EPYC).", "r²SCAN single point (6 atoms, 64 k-points): 6 s on 4 vCPUs (AMD EPYC).", "r²SCAN ΔSCF core-level binding energy from a ground state and a spin-polarised core-hole run (48 atoms, 2×2×2 k-mesh): 21 s on 16 vCPUs (AMD EPYC).", "Together these used 97 vCPU-minutes."]}}